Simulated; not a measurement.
{"formula": "La3CrWO6S3", "space_group": "P6_3/m", "property": "surface energy and band edges", "of": {"face": "(1 0 -1 0)", "terminations": ["La, with 2 O at 0.61 Å and S at 1.11 Å beneath it as cut", "S, with S at 1.11 Å beneath it as cut"]}, "method": {"name": "r²SCAN on a slab", "program": "dft"}, "notes": ["The cut isn't flat, but goes round some atoms.", "The cut breaks 15.2 La–S (3.01 to 3.19 Å), 7.6 La–O (2.53 Å) and 3.8 Cr–S (2.39 Å) bonds per nm², for the two new faces together.", "The slab's two sides differ, so its energy and stress are their means, and any pair of numbers is in the order of the terminations.", "The slab is bare and stoichiometric. A learned potential (PET-OMat) chose its cut.", "The values leave out spin–orbit coupling.", "The remaining notes are on the crystal's structure and ground state.", "r²SCAN can choose the wrong magnetic order, or give one to a crystal that really has none."], "caution": "Some of these results are doubtful; see the notes after them.", "structure": {"cell": {"a": 9.455, "c": 5.553}, "sites": [["La", "6h", 0.4081, 0.0889, 0.25], ["Cr", "2b", 0, 0, 0], ["W", "2c", "1/3", "2/3", 0.25], ["O", "12i", 0.1631, 0.5284, 0.0265], ["S", "6h", 0.0442, 0.8199, 0.25]], "relaxed_in": "r²SCAN", "starting_structure": "a calculated one from the Materials Project", "slab": {"atoms": 84, "thickness_A": 24.6, "surface_cell": {"a": 5.55, "b": 9.45, "gamma": 90.0}}}, "values": {"mean_surface_energy_J_per_m2": null, "ionisation_energy_eV": null, "electron_affinity_eV": null}, "ground_state": {"method": "r²SCAN", "program": "dft", "energy_above_hull_meV_per_atom": 0, "magnetic_order": "antiferromagnetic"}, "notes_on_the_results": {"notes": ["As cut, the slab seems to have an electric field inside, from a polar cut or from charge that passes between its sides, and it wasn't relaxed. Another termination of this face needn't have one. Such a field tilts a slab's levels, and makes its energy depend on its thickness. So its figures are unreliable, and none is given as a value.", "The remaining notes are on the crystal's structure and ground state.", "Without a U, the gap in r²SCAN of a compound with moments on an open d shell can be several times too narrow."], "on_the_method": {"known_error": "None applies, since it gives no value."}}, "run_times": {"this_property": ["The learned potential PET-OMat, first guess at the structure, which DFT may not use (28 atoms): 15 s on 4 vCPUs (AMD EPYC).", "The learned potential PET-OMat, screening and relaxations of candidate slabs, 3 runs: from 82 s (at most 96 atoms, 1 face) to 8.5 min (at most 200 atoms, 9 faces) on 16 vCPUs (AMD EPYC), summing to 13 min.", "r²SCAN relaxation in a fixed cell, 4 runs (spin-polarised, cell with vacuum): from 94 s (56 atoms, 6 k-points, 8 steps) to 3.3 min (140 atoms, 3 k-points, 6 steps) on 16 vCPUs (AMD EPYC), summing to 8.7 min.", "r²SCAN single point, 10 runs (spin-polarised): from 11 s (28 atoms, 36 k-points) to 4.6 min (140 atoms, 8 k-points, cell with vacuum) on 16 vCPUs (AMD EPYC), summing to 20 min.", "r²SCAN single point (84 atoms, 60 k-points, spin-polarised, cell with vacuum): 12 min on 32 vCPUs (AMD EPYC).", "r²SCAN single point with band energies, 3 runs (spin-polarised): from 15 s (28 atoms, 36 k-points, bands at 1 k-point) to 13 min (140 atoms, 8 k-points, bands at 22 k-points, cell with vacuum) on 16 vCPUs (AMD EPYC), summing to 19 min.", "HSE06 single point with band energies (28 atoms, 36 k-points, bands at 3 k-points, spin-polarised): 2.3 min on 16 vCPUs (AMD EPYC).", "HSE06 single point, 2 runs (spin-polarised, cell with vacuum): 5.0 min (56 atoms, 6 k-points) and 7.1 min (84 atoms, 3 k-points) on 16 vCPUs (AMD EPYC).", "Together these used 26 vCPU-hours.", "These runs were for 3 cuts of its faces together."]}}